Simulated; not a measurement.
{"material": "amorphous La₃₀Zr₂₇Ta₂₅Al₁₈ oxide", "family": "amorphous high-κ oxides", "design": {"base": "Zr", "second": "La", "second_percent": 30, "third": "Al", "third_percent": 18, "fourth": "Ta", "fourth_percent": 25, "nitrogen": 0}, "nominal_atomic_percent": {"Al": 6.24, "La": 10.4, "O": 65.34, "Ta": 8.67, "Zr": 9.36}, "method": "One cell of this glass, which learned potentials quenched from the melt and DFT then relaxed. One cell's values scatter about the glass's. Springs kept the hot anions from pairing. So fast a quench leaves more disorder than a real glass has, and the composition may really crystallise or unmix. VASP then calculated the cells in r²SCAN+rVV10 at one k-point, without spin. A cell counts as relaxed if no force is over 0.15 eV/Å. A learned potential proposes how the ions follow a strain or a field, and directions in which it slides are pinned. That can leave one cell's modulus a fifth too high. The moduli are Voigt's averages, an upper bound. Neighbours are counted within 1.32 times the cation's usual distance to its three nearest anions, and their means are over the cations. The mean bond length averages each kind of bond's median. The formation energy is from the elements' crystals and molecules, whose runs had their own cutoff and k-meshes, with no correction. The electrons' responses are plain r²SCAN's. The spectrum is of independent electrons on a finer mesh, with the empty bands raised by HSE06's shift. Tauc's line is fitted where α is 30,000 to 200,000 per cm, and no gap is given where it ends well below the cells' lowest transitions. The index is at 633 nm, from ε∞ in a finite field, with that spectrum's dispersion.", "check_against_measurements": {"summary": "Against measurements on dense films and bulk glasses of oxides and oxynitrides, this method's mean error, and its root-mean-square error in a change, were: density 1% low and 5% (45 cases); Young's modulus 18% low and 21% (29 cases); index 1% high and 3% (34 cases); dielectric constant κ 3% low and 37% (76 cases); Tauc gap 13% low and 23% (31 cases, and 1 with no value). Over amorphous materials of all sorts, they were 1% high and 2% for 50 bond lengths, and 1% high and 13% for 53 coordination numbers. No formation energy or thermal conductivity was compared.", "properties": {"density": {"bar": "met", "least_change_taken_as_resolved": "12%"}, "Young's modulus": {"bar": "missed, with an error in a change of 21% (23% among films), against a bar of 11% and 64% for predicting no change", "least_change_taken_as_resolved": "26%"}, "refractive index": {"bar": "missed, with an error in a change of 4.1% among films, against a bar of 3.5% and 19% for predicting no change", "least_change_taken_as_resolved": "7%"}, "dielectric constant κ": {"bar": "missed, with an error in a change of 37% (45% among films), against a bar of 15% and 90% for predicting no change", "least_change_taken_as_resolved": "57%"}, "Tauc gap": {"bar": "missed, with an error in a change of 23%, against a bar of 9% and 39% for predicting no change", "least_change_taken_as_resolved": "26%"}, "mean bond length": {"bar": "missed, with an error in a change of 2.7% among films, against a bar of 2% and 22% for predicting no change", "least_change_taken_as_resolved": "4%"}, "mean coordination number": {"bar": "missed, with an error in a change of 13% (15% among films), against a bar of 10% and 69% for predicting no change", "least_change_taken_as_resolved": "17%"}}}, "known_limit": "In the comparison with measurements, five of nine films with much La or Zr had a calculated κ of 1.6 to 1.8 times the measured one, though two of LaLuO₃ had a third too little. So a rise in κ that comes from adding either may not be real.", "atoms_in_the_cell": {"Al": 6, "La": 11, "O": 66, "Ta": 9, "Zr": 9}, "density_g_per_cm3": 6.098, "youngs_modulus_gpa": 94.643, "mean_coordination": 6.057, "mean_bond_length_angstrom": 2.175, "formation_energy_ev_per_atom": -3.475, "bulk_modulus_gpa": 85.812, "shear_modulus_gpa": 35.954, "failures": [], "structure_from_the_learned_potential": {"cubic_cell_side_angstrom": 11.264, "positions_angstrom": {"Al": [[3.566, 4.095, 10.962], [9.984, 2.369, 2.007], [0.303, 7.481, 9.219], [5.771, 7.77, 6.996], [2.13, 9.8, 10.495], [5.178, 4.47, 3.676]], "La": [[2.273, 10.715, 2.737], [4.21, 1.423, 9.032], [10.426, 9.234, 0.838], [8.117, 7.79, 3.671], [3.175, 6.105, 5.574], [9.684, 5.216, 6.95], [3.024, 6.98, 1.747], [0.652, 1.801, 10.642], [4.7, 1.55, 4.903], [2.202, 10.25, 6.865], [6.751, 4.483, 10.112]], "O": [[0.165, 6.149, 8.07], [4.439, 3.054, 2.847], [5.138, 7.555, 8.694], [0.845, 10.267, 4.911], [4.164, 5.848, 3.394], [9.209, 3.23, 5.917], [4.342, 5.687, 10.597], [6.138, 9.105, 3.164], [3.575, 8.659, 3.353], [6.775, 3.704, 1.205], [7.146, 0.745, 0.874], [4.836, 0.11, 2.019], [8.958, 10.259, 10.399], [1.786, 8.52, 9.104], [0.006, 4.151, 10.079], [6.719, 1.724, 3.436], [3.788, 8.809, 10.471], [7.506, 2.569, 9.51], [1.898, 1.48, 1.476], [9.608, 1.314, 3.38], [2.575, 3.317, 9.709], [9.047, 3.548, 2.982], [6.74, 9.145, 7.878], [2.962, 6.222, 7.965], [0.068, 3.124, 7.523], [9.656, 6.11, 2.378], [1.775, 9.22, 0.923], [9.922, 6.237, 4.927], [1.785, 6.176, 10.256], [7.542, 4.943, 7.771], [4.214, 8.355, 6.142], [10.378, 8.568, 8.371], [6.005, 10.866, 5.42], [9.692, 1.583, 0.504], [2.821, 1.398, 6.854], [8.418, 9.371, 1.973], [0.081, 11.177, 7.565], [4.611, 4.009, 5.333], [3.579, 10.716, 4.849], [6.94, 6.464, 2.075], [6.721, 8.375, 5.535], [1.295, 6.951, 4.312], [6.228, 9.065, 11.14], [11.05, 10.622, 2.662], [5.602, 6.104, 6.401], [2.128, 4.294, 6.646], [10.675, 7.226, 10.748], [11.164, 1.334, 5.478], [2.587, 0.234, 10.138], [5.12, 3.714, 8.222], [9.233, 9.613, 4.973], [4.189, 10.347, 8.279], [8.676, 11.074, 7.823], [0.816, 6.17, 1.862], [6.964, 4.453, 3.884], [6.206, 0.054, 9.662], [6.72, 2.622, 5.964], [0.291, 10.379, 10.303], [10.027, 1.289, 9.233], [8.638, 0.767, 5.518], [2.78, 4.448, 1.19], [0.077, 3.439, 1.565], [0.862, 4.161, 4.127], [2.384, 1.944, 4.148], [4.775, 2.782, 11.076], [8.817, 4.949, 0.231]], "Ta": [[0.026, 5.816, 3.647], [10.463, 11.019, 4.404], [7.957, 4.95, 2.02], [10.205, 10.329, 8.899], [8.149, 2.442, 4.431], [6.047, 4.26, 6.763], [3.402, 7.084, 9.55], [5.536, 9.568, 9.382], [4.869, 9.319, 4.595]], "Zr": [[7.668, 10.213, 6.251], [9.936, 1.582, 7.142], [1.453, 4.652, 8.572], [10.857, 5.376, 0.317], [1.497, 2.572, 5.878], [8.237, 0.992, 10.39], [5.588, 1.939, 1.531], [6.602, 10.114, 1.463], [2.002, 3.14, 2.483]]}}, "structure_relaxed_by_dft": {"cubic_cell_side_angstrom": 11.226, "positions_angstrom": {"Al": [[3.538, 4.083, 10.914], [9.988, 2.395, 2.014], [0.245, 7.508, 9.101], [5.741, 7.721, 6.994], [2.122, 9.755, 10.443], [5.158, 4.439, 3.652]], "La": [[2.258, 10.67, 2.745], [4.253, 1.419, 9.009], [10.414, 9.142, 0.854], [8.081, 7.739, 3.679], [3.139, 6.093, 5.506], [9.627, 5.252, 6.905], [3.05, 6.971, 1.686], [0.664, 1.784, 10.561], [4.698, 1.529, 4.874], [2.22, 10.245, 6.886], [6.695, 4.531, 10.057]], "O": [[0.179, 6.141, 8.014], [4.409, 3.025, 2.827], [5.161, 7.477, 8.698], [0.847, 10.236, 4.933], [4.13, 5.799, 3.357], [9.188, 3.242, 5.9], [4.37, 5.642, 10.557], [6.13, 9.105, 3.169], [3.568, 8.583, 3.368], [6.729, 3.708, 1.18], [7.16, 0.741, 0.933], [4.798, 0.098, 1.996], [8.918, 10.229, 10.394], [1.775, 8.471, 9.046], [0.003, 4.136, 10.034], [6.697, 1.714, 3.427], [3.773, 8.765, 10.427], [7.395, 2.55, 9.507], [1.812, 1.474, 1.466], [9.624, 1.356, 3.397], [2.566, 3.295, 9.656], [8.999, 3.556, 2.956], [6.74, 9.083, 7.876], [2.945, 6.189, 7.911], [0.095, 3.112, 7.522], [9.619, 6.121, 2.325], [1.79, 9.183, 0.913], [9.854, 6.201, 4.86], [1.835, 6.102, 10.265], [7.495, 4.969, 7.743], [4.182, 8.325, 6.163], [10.288, 8.563, 8.256], [5.991, 10.818, 5.425], [9.687, 1.625, 0.51], [2.874, 1.405, 6.836], [8.415, 9.306, 1.988], [0.111, 11.179, 7.595], [4.573, 3.973, 5.305], [3.568, 10.672, 4.832], [6.883, 6.443, 2.108], [6.685, 8.329, 5.533], [1.232, 6.975, 4.322], [6.218, 8.929, 11.135], [11.005, 10.566, 2.658], [5.55, 6.084, 6.337], [2.111, 4.292, 6.597], [10.64, 7.203, 10.636], [11.134, 1.334, 5.481], [2.559, 0.221, 10.046], [5.073, 3.72, 8.2], [9.214, 9.56, 4.972], [4.22, 10.299, 8.26], [8.631, 11.059, 7.8], [0.801, 6.272, 1.824], [6.942, 4.421, 3.895], [6.193, 0.014, 9.734], [6.708, 2.597, 5.971], [0.286, 10.296, 10.272], [9.969, 1.281, 9.213], [8.62, 0.754, 5.49], [2.752, 4.445, 1.175], [0.075, 3.531, 1.61], [0.94, 4.195, 4.101], [2.366, 1.892, 4.124], [4.728, 2.762, 11.042], [8.771, 4.968, 0.192]], "Ta": [[0.033, 5.811, 3.589], [10.426, 10.979, 4.406], [7.924, 4.944, 1.984], [10.147, 10.31, 8.879], [8.119, 2.448, 4.416], [6.0, 4.243, 6.728], [3.384, 7.03, 9.497], [5.537, 9.486, 9.391], [4.855, 9.271, 4.603]], "Zr": [[7.652, 10.164, 6.245], [9.898, 1.597, 7.126], [1.444, 4.618, 8.522], [10.826, 5.372, 0.294], [1.522, 2.556, 5.859], [8.206, 1.015, 10.392], [5.571, 1.918, 1.51], [6.612, 10.053, 1.456], [2.025, 3.125, 2.483]]}}, "run_times": ["melt and quench on the learned potential PET-MAD-S 1.6 (with VASP's single points, to correct its pressure), 6 runs (98 to 101 atoms): 7,258 to 11,271 s each on 4 vCPUs (AMD EPYC).", "r²SCAN+rVV10 relaxation in VASP, 6 runs (98 to 101 atoms): 764 to 1,901 s each on 16 vCPUs (AMD EPYC).", "r²SCAN response to a field in VASP, 4 runs (98 to 101 atoms): 1,884 to 4,570 s each on 16 vCPUs (AMD EPYC, Intel Xeon).", "r²SCAN+rVV10 force constants in VASP, 4 runs (98 to 101 atoms): 658 to 1,264 s each on 16 vCPUs (AMD EPYC, Intel Xeon).", "r²SCAN+rVV10 elastic constants in VASP, 6 runs (98 to 101 atoms): 1,264 to 3,439 s each on 16 vCPUs (AMD EPYC).", "HSE06 levels in VASP, 4 runs (98 to 101 atoms): 418 to 577 s each on 16 vCPUs (AMD EPYC).", "r²SCAN optical spectrum in VASP, 4 runs (98 to 101 atoms): 724 to 1,435 s each on 16 vCPUs (AMD EPYC).", "r²SCAN response to a field in VASP (again, by damped steps, as the Born charges had missed their sum rule) (98 atoms): 2,878 s on 16 vCPUs (Intel Xeon)."]}